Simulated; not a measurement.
{"formula": "Pb15TiO17", "space_group": "Pmm2", "property": "surface energy and band edges", "of": {"face": "(0 0 1)", "terminations": ["O, with 7 Pb at 1.31 Å beneath it as cut", "2 Pb, with 6 Pb at 0.10 Å beneath it as cut"]}, "method": {"name": "r²SCAN+rVV10 on a slab", "program": "dft"}, "notes": ["The cut breaks only long contacts, 3.2 Pb–O (2.92 Å) per nm², for the two new faces together.", "The slab's two sides differ, so its energy and stress are their means, and any pair of numbers is in the order of the terminations.", "The slab is bare and stoichiometric. A learned potential (PET-OMat) chose its cut.", "The values leave out spin–orbit coupling.", "The remaining notes are on the crystal's structure and ground state.", "The gap in r²SCAN+rVV10 is typically 20 to 30% too narrow, by our tests."], "caution": "Some of these results are doubtful; see the notes after them.", "values": {"mean_surface_energy_J_per_m2": null, "ionisation_energy_eV": null, "electron_affinity_eV": null}, "structure": {"cell": {"a": 3.824, "b": 32.884, "c": 4.895}, "sites": [["Pb", "1a", 0, 0, 0], ["Pb", "2g", 0, 0.1264, 0], ["Pb", "2g", 0, 0.2527, 1], ["Pb", "2g", 0, 0.3792, 0.9961], ["Pb", "2h", 0.5, 0.0632, 0.5201], ["Pb", "2h", 0.5, 0.1896, 0.5202], ["Pb", "2h", 0.5, 0.3159, 0.52], ["Pb", "2h", 0.5, 0.4425, 0.4988], ["Ti", "1b", 0, 0.5, 0.9132], ["O", "1b", 0, 0.5, 0.2666], ["O", "1c", 0.5, 0, 0.7419], ["O", "1d", 0.5, 0.5, 0.7923], ["O", "2g", 0, 0.0632, 0.7782], ["O", "2g", 0, 0.1895, 0.7782], ["O", "2g", 0, 0.3159, 0.7779], ["O", "2g", 0, 0.444, 0.7815], ["O", "2h", 0.5, 0.1264, 0.742], ["O", "2h", 0.5, 0.2528, 0.742], ["O", "2h", 0.5, 0.379, 0.74]], "relaxed_in": "r²SCAN+rVV10", "starting_structure": "a calculated one from the Materials Project", "slab": {"atoms": 165, "thickness_A": 24.5, "surface_cell": {"a": 3.82, "b": 32.88, "gamma": 90.0}}}, "ground_state": {"method": "r²SCAN+rVV10", "program": "dft", "energy_above_hull_meV_per_atom": 5, "magnetic_order": "none"}, "notes_on_the_results": {"notes": ["As cut, the slab has an electric field inside, from a polar cut or from charge that passes between its sides, and it wasn't relaxed. Another termination of this face needn't have one. Such a field tilts a slab's levels, and makes its energy depend on its thickness. So its figures are unreliable, and none is given as a value."], "on_the_method": {"known_error": "None applies, since it gives no value."}}, "run_times": {"this_property": ["The learned potential PET-OMat, first guess at the structure, which DFT may not use (33 atoms): 13 s on 4 vCPUs (Intel Xeon).", "The learned potential PET-OMat, screening and relaxations of candidate slabs, 3 runs: from 2.3 min (at most 128 atoms, 1 face) to 5.5 min (at most 200 atoms, 5 faces) on 16 vCPUs (AMD EPYC), summing to 13 min.", "r²SCAN+rVV10 single point, 7 runs: from 15 s (33 atoms, 30 k-points) to 9.5 min (165 atoms, 30 k-points, cell with vacuum) on 16 vCPUs (AMD EPYC), summing to 25 min.", "r²SCAN+rVV10 single point, 2 runs (165 atoms, 30 k-points, cell with vacuum): 10 to 11 min each on 32 vCPUs (AMD EPYC).", "r²SCAN+rVV10 single point (33 atoms, 30 k-points): 69 s on 4 vCPUs (Intel Xeon 6975P-C).", "r²SCAN+rVV10 single point with band energies (33 atoms, 30 k-points, bands at 1 k-point): 16 s on 16 vCPUs (AMD EPYC).", "HSE06 single point with band energies (33 atoms, 30 k-points, bands at 3 k-points): 49 s on 32 vCPUs (AMD EPYC).", "Together these used 22 vCPU-hours.", "These runs were for 3 cuts of its faces together."]}}